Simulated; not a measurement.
{"formula": "PbF2", "space_group": "Fm-3m", "property": "relaxed structure and ground state", "method": {"name": "revPBE", "program": "dft", "in_general": "The crystal is relaxed with density functional theory in a plane-wave PAW code, using revPBE, a GGA functional, with spin. DFT starts from a learned potential's guess (PET-MAD or PET-OMat) where that lies near the starting structure, and from the starting structure too where the guess goes far. A few collinear magnetic orders are tried wherever a moment survives, and the relaxation keeps the starting symmetry unless such an order lowers it. All this is at 0 K, for perfectly ordered crystals, without zero-point energy, spin–orbit coupling, a Hubbard U or long-range dispersion forces.", "caveats": ["Spin–orbit coupling, which is left out, may narrow this gap. In our tests on 186 insulators with lead, pooled over methods from PBE and r²SCAN to hybrids and G₀W₀, it took 0.3 eV off the gap in the median, and up to 1.4."]}, "structure": {"cell": {"a": 6.074}, "sites": [["Pb", "4a", 0, 0, 0], ["F", "8c", 0.25, 0.25, 0.25]], "relaxed_in": "revPBE", "starting_structure": "a measured one from the Crystallography Open Database", "before_relaxation": {"space_group": "Fm-3m", "cell": {"a": 5.94}, "sites": [["Pb", "4a", 0, 0, 0], ["F", "8c", 0.25, 0.25, 0.25]]}}, "values": {"volume_Å3_per_atom": 18.67, "density_g_per_cm3": 7.27, "formation_energy_eV_per_atom": -2.283, "band_gap_eV": 4.51, "least_direct_gap_eV": 4.65, "magnetic_order": "none"}, "measured": ["Measured at an unlisted temperature: a = 5.940 Å (Achary and Tyagi, Powder Diffraction, 2005; COD 9014557). The relaxed volume is 6.9% larger."], "notes_on_the_results": {"notes": ["Relaxed PbF₂: space group Fm-3m, 3 atoms in the primitive cell, 18.67 Å³ per atom, 7.27 g/cm³", "Neighbours: Pb has 8 F at 2.63 Å [PbF₈ cube]. F has 4 Pb at 2.63 Å.", "Formation energy: −2.283 eV per atom, from fcc Pb (space group Fm-3m) and F₂ molecules.", "Magnetism: no moments survive from a start with parallel spins.", "Band gap (revPBE): 4.51 eV, indirect, from L to X. The least direct gap is 4.65 eV, at X. Spin–orbit coupling, which is left out, may narrow this gap. In our tests on 186 insulators with lead, pooled over methods from PBE and r²SCAN to hybrids and G₀W₀, it took 0.3 eV off the gap in the median, and up to 1.4."]}, "run_times": {"this_calculation": ["revPBE single point (3 atoms, 6×6×6 k-mesh, spin-polarised): 2 s on 4 vCPUs (Intel Xeon).", "revPBE relaxation, 2 runs (3 atoms): 2 s (9×9×9 k-mesh, 2 steps) and 4 s (6×6×6 k-mesh, 8 steps) on 4 vCPUs (Intel Xeon).", "revPBE single point with band energies, 2 runs (3 atoms, 6×6×6 k-mesh): 1 s (bands at 12 k-points) and 2 s (bands at 47 k-points) on 4 vCPUs (Intel Xeon).", "Together these used 44 vCPU-seconds."]}}